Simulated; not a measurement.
{"material": "amorphous Ti₀.₈Al₀.₂O₁.₉ on monolayer MoSe₂", "family": "amorphous insulators on monolayer channels", "design": {"channel": "MoSe2", "host": "Ti", "guest": "Al", "share": 0.2, "nitrogen": 0}, "what": "one periodic stack of amorphous Ti₀.₈Al₀.₂O₁.₉ and monolayer MoSe₂, with two interfaces", "formula": "Al8Mo12Ti32H8O80Se24", "method": "A stack is periodic, with one perfect trigonal prismatic sheet of 12 formula units between the two faces of a film of the insulator. The film was melted and quenched alone by the learned potential PET-MAD, with every mass set to 25 u, and four hydrogens on each face, which extra anions balance (two H₂O in an oxide). Restraints kept it within 21 Å, the anions apart, and each hydrogen on an anion near its face. That potential, with D3's dispersion, laid the sheet on the film and set the stack's height. Then r²SCAN+rVV10 relaxed its atoms for up to about eight steps at Γ, and r²SCAN at one other k-point lined up the sheet and the film's middle by the potentials at their atoms. The insulator's edges are medians over 6 cells of the glass alone, which PET-MAD quenched and r²SCAN relaxed. They are from PBE0 with 1/ε∞ of exact exchange, in one snapshot of PET-MAD's zero-point and 300 K vibrations. The sheet is cut from the 2H crystal, as r²SCAN+rVV10 relaxes that. Its edges are the free sheet's in HSE06, each moved as spin–orbit coupling moves r²SCAN's. The code is our DFT code, but for the crystal, the spin–orbit shifts and the glass's ε∞, which are VASP's.", "check_against_measurements": {"summary": "This method failed its check, against 20 barriers for holes by photoemission on MoS₂ and WS₂ of one or more layers. A change of insulator was 1.31 eV off (root mean square), where 0.5 was allowed and predicting no change gives 1.28. The values were 1.0 eV off, and the worst, one each of TiO₂ and ZnO, 2.5 eV. Three changes of channel on silica were 0.95 eV off, against 0.57. Six conduction edges by internal photoemission were from 0.4 eV too low to 1.4 eV too high. These figures are from before hydrogen was tethered to the anions in the melt. The channel's gap, which the barrier for electrons subtracts, is unchecked, as are the density, the permittivity and the bonds.", "properties": {}}, "caveats": ["The barriers rest on the dipoles of the film's faces, which the potential and the assumed amount of hydrogen set, and the standard errors leave that out. The potential feels no long-range field, and nothing keeps a film unpolarised. So a stack's barriers are for the film's middle, between faces whose own can differ by 2 eV. An insulator that is grown on a sheet may meet it quite differently, and its screening of the sheet's gap isn't included.", "A stack has a gap if r²SCAN gives it over 0.3 eV at its one k-point. The others are averaged in, and the mean is unsound if they are the majority.", "By our own rule, a cell is partly crystallised if its cations' strongest Bragg peak is over half a perfect crystal's. Glassy ones have 0.15 to 0.4 of it, and some lie between.", "The hybrid's gaps of these glasses can miss those of real films by about 2 eV either way. Silica's is 9.9 eV against a measured 8.9 (Afanas'ev and Stesmans, 2000).", "The quick quench leaves defects in some films, such as molecules of water, or silicon with under four anions."], "this_stack": {"electron_barrier_ev": -0.099, "hole_barrier_ev": 3.021, "r2scan_gap_at_one_k_point_ev": 0.976}, "mean_of_all_stacks": {"electron_barrier_ev": 0.104, "hole_barrier_ev": 2.815, "percent_with_a_gap": 100.0}, "partly_crystallised": false, "strongest_bragg_peak_of_the_cations": 0.227, "closest_pair_across_without_hydrogen": {"atoms": "Se–O", "angstrom": 2.94}, "hydrogens_on_no_anion": 0, "oxygens_with_two_or_more_hydrogens": 1, "quench_ps": 13.8, "structure_from_learned_potential": {"lattice_angstrom": [[11.46, 0.0, 0.0], [-5.73, 9.924, 0.0], [0.0, 0.0, 23.061]], "sites_fractional": [["Mo", 0.1452, 0.659, 0.0762], ["Se", 0.8117, 0.3259, 0.0046], ["Se", 0.8123, 0.3249, 0.1483], ["Mo", 0.3115, 0.9919, 0.0765], ["Se", 0.9787, 0.6587, 0.0047], ["Se", 0.9786, 0.6591, 0.1482], ["Mo", 0.145, 0.1589, 0.0762], ["Se", 0.8126, 0.8257, 0.0044], ["Se", 0.8117, 0.8265, 0.1477], ["Mo", 0.3111, 0.4913, 0.0755], ["Se", 0.9786, 0.1589, 0.0041], ["Se", 0.9785, 0.1592, 0.1476], ["Mo", 0.4766, 0.8237, 0.0756], ["Se", 0.1447, 0.4925, 0.0041], ["Se", 0.1452, 0.492, 0.1476], ["Mo", 0.4782, 0.326, 0.0768], ["Se", 0.1452, 0.9916, 0.0046], ["Se", 0.1447, 0.9924, 0.1481], ["Mo", 0.6456, 0.6585, 0.076], ["Se", 0.3122, 0.3251, 0.0042], ["Se", 0.3108, 0.3257, 0.1481], ["Mo", 0.8125, 0.9925, 0.0761], ["Se", 0.4786, 0.658, 0.0037], ["Se", 0.4774, 0.6569, 0.1467], ["Mo", 0.645, 0.1598, 0.0763], ["Se", 0.3114, 0.8255, 0.0039], ["Se", 0.3119, 0.8251, 0.1479], ["Mo", 0.8124, 0.492, 0.0767], ["Se", 0.4777, 0.1602, 0.0055], ["Se", 0.4783, 0.159, 0.1485], ["Mo", 0.9787, 0.8253, 0.0765], ["Se", 0.6457, 0.4915, 0.0047], ["Se", 0.6452, 0.4921, 0.1478], ["Mo", 0.9784, 0.3255, 0.076], ["Se", 0.645, 0.9917, 0.0054], ["Se", 0.643, 0.991, 0.1464], ["Ti", 0.4729, 0.8704, 0.6876], ["Ti", 0.0804, 0.8862, 0.5724], ["Ti", 0.74, 0.8046, 0.5512], ["O", 0.0018, 0.0204, 0.2724], ["Ti", 0.3393, 0.7605, 0.8107], ["Al", 0.4076, 0.0309, 0.519], ["O", 0.7024, 0.7963, 0.3669], ["O", 0.8997, 0.2322, 0.7627], ["O", 0.2138, 0.6808, 0.6903], ["O", 0.4579, 0.5408, 0.6718], ["O", 0.7458, 0.6568, 0.2666], ["O", 0.1805, 0.9997, 0.7164], ["O", 0.3749, 0.5847, 0.5282], ["O", 0.1066, 0.7886, 0.6305], ["O", 0.2056, 0.6014, 0.3362], ["O", 0.6899, 0.321, 0.6128], ["Ti", 0.6666, 0.2577, 0.343], ["O", 0.0563, 0.7246, 0.7503], ["O", 0.5458, 0.7818, 0.27], ["Ti", 0.173, 0.7725, 0.3301], ["O", 0.9788, 0.3431, 0.4054], ["O", 0.7556, 0.1641, 0.3431], ["O", 0.1581, 0.4408, 0.7316], ["Ti", 0.6276, 0.6988, 0.3027], ["Ti", 0.6126, 0.8034, 0.4314], ["O", 0.2311, 0.9302, 0.53], ["O", 0.3097, 0.8902, 0.8522], ["O", 0.9999, 0.6476, 0.3049], ["Ti", 0.7646, 0.258, 0.7902], ["O", 0.5839, 0.8256, 0.517], ["O", 0.3313, 0.3633, 0.5631], ["O", 0.8121, 0.2639, 0.8665], ["O", 0.8968, 0.8381, 0.5789], ["O", 0.0793, 0.3572, 0.5281], ["Al", 0.2341, 0.4483, 0.5593], ["O", 0.4886, 0.8059, 0.8532], ["Al", 0.1243, 0.6204, 0.6221], ["O", 0.9706, 0.5086, 0.66], ["Ti", 0.2575, 0.1773, 0.7398], ["Ti", 0.7895, 0.9679, 0.6587], ["O", 0.9745, 0.8419, 0.3816], ["Al", 0.1437, 0.4902, 0.3962], ["Ti", 0.4369, 0.0387, 0.8195], ["Ti", 0.8854, 0.7407, 0.4433], ["O", 0.0203, 0.7723, 0.4956], ["Ti", 0.6901, 0.0342, 0.5172], ["O", 0.2018, 0.807, 0.4057], ["O", 0.8739, 0.4461, 0.7577], ["O", 0.5429, 0.0632, 0.8964], ["O", 0.6547, 0.9832, 0.6889], ["O", 0.4148, 0.1116, 0.4536], ["Ti", 0.187, 0.7606, 0.4832], ["O", 0.2544, 0.4373, 0.413], ["O", 0.7671, 0.5921, 0.3845], ["Ti", 0.639, 0.4553, 0.4397], ["O", 0.463, 0.565, 0.3277], ["O", 0.7806, 0.5672, 0.6238], ["O", 0.44, 0.7684, 0.6236], ["Ti", 0.9692, 0.3899, 0.489], ["O", 0.4671, 0.3609, 0.3963], ["O", 0.9449, 0.1007, 0.6809], ["O", 0.3802, 0.8583, 0.4965], ["O", 0.6139, 0.0665, 0.7965], ["O", 0.3627, 0.8989, 0.7523], ["O", 0.0999, 0.5668, 0.4545], ["O", 0.2094, 0.2507, 0.6771], ["Ti", 0.5515, 0.331, 0.7598], ["O", 0.426, 0.992, 0.6545], ["Ti", 0.3848, 0.1721, 0.3895], ["O", 0.6153, 0.6262, 0.5751], ["O", 0.5743, 0.0748, 0.547], ["O", 0.6842, 0.3311, 0.4155], ["O", 0.4123, 0.1598, 0.5759], ["O", 0.7743, 0.9849, 0.5782], ["O", 0.5681, 0.4021, 0.5175], ["O", 0.3431, 0.8363, 0.2977], ["Ti", 0.6359, 0.6061, 0.6602], ["O", 0.388, 0.1512, 0.7875], ["Ti", 0.7885, 0.4389, 0.6798], ["O", 0.2156, 0.1295, 0.3726], ["O", 0.4048, 0.3731, 0.7706], ["O", 0.1448, 0.0649, 0.5902], ["Ti", 0.8234, 0.5804, 0.3097], ["O", 0.4557, 0.7567, 0.395], ["Ti", 0.0514, 0.2464, 0.7301], ["O", 0.7839, 0.5775, 0.4883], ["Ti", 0.2931, 0.2164, 0.6108], ["O", 0.7787, 0.009, 0.8788], ["O", 0.1669, 0.9268, 0.3024], ["O", 0.4875, 0.156, 0.3314], ["Al", 0.4841, 0.51, 0.5261], ["O", 0.9506, 0.0801, 0.3829], ["O", 0.7261, 0.7839, 0.6724], ["Al", 0.3982, 0.7461, 0.5467], ["O", 0.2051, 0.5062, 0.6244], ["O", 0.6484, 0.259, 0.7144], ["Ti", 0.3915, 0.7183, 0.3212], ["O", 0.5388, 0.575, 0.4512], ["Ti", 0.8558, 0.1546, 0.404], ["O", 0.886, 0.4497, 0.5382], ["O", 0.1735, 0.6091, 0.8114], ["O", 0.6878, 0.9895, 0.4352], ["O", 0.8318, 0.1955, 0.4869], ["O", 0.127, 0.1851, 0.7819], ["O", 0.6658, 0.496, 0.7168], ["Ti", 0.7432, 0.468, 0.5569], ["O", 0.7779, 0.0258, 0.2571], ["Ti", 0.3135, 0.5667, 0.6908], ["O", 0.6374, 0.3248, 0.8199], ["Ti", 0.0604, 0.5639, 0.7476], ["O", 0.2049, 0.6766, 0.5549], ["O", 0.7393, 0.4009, 0.2941], ["Al", 0.4132, 0.4824, 0.3955], ["O", 0.4218, 0.7174, 0.7412], ["Ti", 0.5194, 0.1703, 0.6385], ["Al", 0.6196, 0.9726, 0.8599], ["Ti", 0.1878, 0.8484, 0.7065], ["O", 0.4211, 0.2377, 0.6773], ["Ti", 0.049, 0.008, 0.3453], ["O", 0.7873, 0.8166, 0.474], ["H", 0.6893, 0.9448, 0.2592], ["H", 0.9173, 0.0224, 0.2655], ["H", 0.2433, 0.9901, 0.2798], ["H", 0.7738, 0.0843, 0.2869], ["H", 0.3819, 0.3843, 0.8096], ["H", 0.618, 0.1553, 0.899], ["H", 0.8007, 0.941, 0.8886], ["H", 0.8608, 0.2167, 0.8747]]}, "structure_after_r2scan": {"lattice_angstrom": [[11.46, 0.0, 0.0], [-5.73, 9.924, 0.0], [0.0, 0.0, 23.061]], "sites_fractional": [["Mo", 0.0855, 0.6263, 0.0776], ["Se", 0.751, 0.2934, 0.0058], ["Se", 0.7521, 0.292, 0.1498], ["Mo", 0.2519, 0.9589, 0.0775], ["Se", 0.9182, 0.626, 0.0059], ["Se", 0.9192, 0.626, 0.1501], ["Mo", 0.0872, 0.1266, 0.0771], ["Se", 0.7525, 0.7935, 0.006], ["Se", 0.7529, 0.7953, 0.1496], ["Mo", 0.2514, 0.4588, 0.0772], ["Se", 0.9207, 0.1277, 0.0055], ["Se", 0.9226, 0.1294, 0.1485], ["Mo", 0.4179, 0.7918, 0.0778], ["Se", 0.0856, 0.4603, 0.005], ["Se", 0.0852, 0.4595, 0.1496], ["Mo", 0.4188, 0.2936, 0.0781], ["Se", 0.0854, 0.9584, 0.0053], ["Se", 0.0862, 0.9598, 0.1497], ["Mo", 0.5853, 0.6267, 0.0781], ["Se", 0.2533, 0.2932, 0.0052], ["Se", 0.2516, 0.2927, 0.1499], ["Mo", 0.7537, 0.9613, 0.0778], ["Se", 0.4188, 0.6258, 0.0056], ["Se", 0.4164, 0.6243, 0.1496], ["Mo", 0.5848, 0.1261, 0.0776], ["Se", 0.2523, 0.7926, 0.0053], ["Se", 0.2515, 0.7923, 0.15], ["Mo", 0.7516, 0.4596, 0.0782], ["Se", 0.4179, 0.1269, 0.0061], ["Se", 0.4182, 0.1259, 0.15], ["Mo", 0.919, 0.793, 0.078], ["Se", 0.5856, 0.4602, 0.0061], ["Se", 0.5851, 0.4598, 0.1504], ["Mo", 0.9193, 0.294, 0.0771], ["Se", 0.5859, 0.9582, 0.0067], ["Se", 0.5846, 0.9597, 0.1492], ["Ti", 0.4912, 0.8802, 0.6872], ["Ti", 0.0986, 0.895, 0.5716], ["Ti", 0.757, 0.8131, 0.55], ["O", 0.0083, 0.0258, 0.2753], ["Ti", 0.3524, 0.7724, 0.8109], ["Al", 0.4256, 0.0409, 0.5174], ["O", 0.7185, 0.8036, 0.3645], ["O", 0.9155, 0.2418, 0.7601], ["O", 0.2322, 0.691, 0.6898], ["O", 0.4767, 0.5513, 0.671], ["O", 0.7589, 0.6587, 0.2667], ["O", 0.2045, 0.0133, 0.7151], ["O", 0.3935, 0.5943, 0.5281], ["O", 0.1257, 0.799, 0.6298], ["O", 0.2219, 0.6102, 0.3359], ["O", 0.7074, 0.3301, 0.6133], ["Ti", 0.6854, 0.2647, 0.3425], ["O", 0.0738, 0.7355, 0.7488], ["O", 0.5536, 0.7815, 0.2671], ["Ti", 0.1908, 0.7832, 0.3299], ["O", 0.9968, 0.3522, 0.4055], ["O", 0.7733, 0.17, 0.3435], ["O", 0.1745, 0.4498, 0.7318], ["Ti", 0.6415, 0.704, 0.3002], ["Ti", 0.6291, 0.8094, 0.4289], ["O", 0.2488, 0.9401, 0.5286], ["O", 0.3171, 0.9011, 0.8488], ["O", 0.0184, 0.6584, 0.305], ["Ti", 0.7827, 0.2669, 0.7903], ["O", 0.6018, 0.8337, 0.5158], ["O", 0.3509, 0.3734, 0.5622], ["O", 0.8321, 0.2754, 0.8658], ["O", 0.9152, 0.8476, 0.5767], ["O", 0.0974, 0.3651, 0.5292], ["Al", 0.2531, 0.4582, 0.5596], ["O", 0.5007, 0.8235, 0.8532], ["Al", 0.1432, 0.6283, 0.6219], ["O", 0.9883, 0.5188, 0.6594], ["Ti", 0.2766, 0.1903, 0.7384], ["Ti", 0.8056, 0.9775, 0.6582], ["O", 0.9946, 0.8527, 0.3832], ["Al", 0.1619, 0.4985, 0.3958], ["Ti", 0.4515, 0.0495, 0.819], ["Ti", 0.9031, 0.7479, 0.4431], ["O", 0.0378, 0.7767, 0.4964], ["Ti", 0.7078, 0.042, 0.5156], ["O", 0.2165, 0.8152, 0.4058], ["O", 0.8903, 0.4566, 0.7571], ["O", 0.5522, 0.078, 0.8955], ["O", 0.6731, 0.9962, 0.6888], ["O", 0.4301, 0.1209, 0.4522], ["Ti", 0.2042, 0.7686, 0.4831], ["O", 0.2727, 0.4461, 0.4132], ["O", 0.7867, 0.6003, 0.3842], ["Ti", 0.6585, 0.4617, 0.438], ["O", 0.4805, 0.5712, 0.3277], ["O", 0.7976, 0.5755, 0.6224], ["O", 0.4608, 0.7823, 0.6224], ["Ti", 0.9888, 0.3981, 0.4888], ["O", 0.4874, 0.3704, 0.3957], ["O", 0.9636, 0.1076, 0.6797], ["O", 0.3977, 0.8675, 0.4963], ["O", 0.6305, 0.0789, 0.7968], ["O", 0.3817, 0.9092, 0.7512], ["O", 0.1188, 0.5743, 0.4546], ["O", 0.2279, 0.2633, 0.6762], ["Ti", 0.5716, 0.3454, 0.7615], ["O", 0.4437, 0.0027, 0.6542], ["Ti", 0.4022, 0.1812, 0.3872], ["O", 0.6337, 0.6352, 0.5741], ["O", 0.5928, 0.0851, 0.5446], ["O", 0.7036, 0.337, 0.4158], ["O", 0.4306, 0.1695, 0.5751], ["O", 0.7908, 0.9924, 0.5777], ["O", 0.5852, 0.4107, 0.5164], ["O", 0.3615, 0.8477, 0.2984], ["Ti", 0.6546, 0.6158, 0.6591], ["O", 0.4098, 0.1659, 0.7855], ["Ti", 0.8055, 0.4488, 0.6795], ["O", 0.2353, 0.1451, 0.3699], ["O", 0.4226, 0.3861, 0.7702], ["O", 0.1634, 0.0735, 0.5906], ["Ti", 0.8411, 0.5869, 0.3086], ["O", 0.4717, 0.7652, 0.3943], ["Ti", 0.0684, 0.2554, 0.7284], ["O", 0.801, 0.5849, 0.4877], ["Ti", 0.3119, 0.2257, 0.6097], ["O", 0.7918, 0.019, 0.8786], ["O", 0.1847, 0.9382, 0.3029], ["O", 0.5066, 0.1655, 0.3304], ["Al", 0.5023, 0.5193, 0.5248], ["O", 0.9697, 0.0875, 0.3867], ["O", 0.7451, 0.7942, 0.671], ["Al", 0.4177, 0.7562, 0.5458], ["O", 0.2243, 0.516, 0.6248], ["O", 0.6637, 0.2701, 0.7152], ["Ti", 0.4067, 0.7264, 0.3197], ["O", 0.5569, 0.5852, 0.4503], ["Ti", 0.8736, 0.162, 0.4045], ["O", 0.9013, 0.4553, 0.537], ["O", 0.1875, 0.617, 0.8108], ["O", 0.7052, 0.997, 0.4347], ["O", 0.8518, 0.2028, 0.4867], ["O", 0.144, 0.1947, 0.7801], ["O", 0.6857, 0.5085, 0.7159], ["Ti", 0.7588, 0.4746, 0.5558], ["O", 0.7802, 0.0198, 0.2584], ["Ti", 0.3315, 0.5752, 0.692], ["O", 0.6596, 0.3429, 0.8204], ["Ti", 0.0766, 0.5732, 0.7475], ["O", 0.2232, 0.6852, 0.5548], ["O", 0.7602, 0.4078, 0.2943], ["Al", 0.431, 0.49, 0.3951], ["O", 0.4378, 0.7265, 0.7407], ["Ti", 0.5366, 0.1807, 0.6385], ["Al", 0.6344, 0.9892, 0.8625], ["Ti", 0.206, 0.8582, 0.7055], ["O", 0.4382, 0.2501, 0.6752], ["Ti", 0.0666, 0.0175, 0.3458], ["O", 0.8043, 0.8239, 0.4728], ["H", 0.69, 0.9411, 0.2568], ["H", 0.9202, 0.021, 0.2674], ["H", 0.252, 0.9967, 0.2753], ["H", 0.7749, 0.0786, 0.2878], ["H", 0.3984, 0.3964, 0.8092], ["H", 0.6221, 0.1709, 0.9027], ["H", 0.8106, 0.9538, 0.8955], ["H", 0.8816, 0.23, 0.8764]]}, "definitions": "The barrier for holes is the channel's valence edge less the insulator's, and that for electrons is the insulator's conduction edge less the channel's. By our own rule, the glass's valence edge passes over one filled level for every 20 anions, which in oxides usually puts it 0.2 to 0.7 eV under the highest, and with nitrogen can put it further. Its conduction edge passes over up to as many empty levels that are spread over fewer than ten atoms.", "run_times": ["r²SCAN and HSE06 on the channel in our DFT code, 2 runs (3 to 12 atoms): 10 to 58 s each on 16 vCPUs (AMD EPYC).", "melt, quench and vibrations of the glass with PET-MAD, 6 runs (116 atoms): 2,775 to 2,867 s each on 4 vCPUs (AMD EPYC).", "r²SCAN relaxation of the glass in our DFT code, 6 runs (116 atoms): 217 to 786 s each on 16 vCPUs (AMD EPYC, Intel Xeon).", "levels of the glass in our DFT code, once with HSE06 and twice with dielectric-dependent PBE0, 6 runs (116 atoms): 371 to 501 s each on 16 vCPUs (AMD EPYC, Intel Xeon).", "melt and quench of the film with PET-MAD, 16 runs (128 atoms): 1,087 to 7,118 s each on 4 vCPUs (AMD EPYC, Intel Xeon).", "relaxation of the sheet on the film with PET-MAD and D3, 16 runs (164 atoms): 238 to 1,160 s each on 4 vCPUs (AMD EPYC, Intel Xeon).", "r²SCAN+rVV10 relaxation of the stack in our DFT code, 16 runs (164 atoms): 81 to 197 s each on 16 vCPUs (AMD EPYC, Intel Xeon)."]}